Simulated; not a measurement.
{"formula": "BiV3O9", "space_group": "C222_1", "property": "effective masses", "method": {"name": "r²SCAN without spin–orbit coupling or phonons, as the bare bands' conductivity masses, averaged over each edge's carriers at 300 K", "program": "The DFT code and BoltzTraP2 26.3.1"}, "notes": ["A carrier's mass is the harmonic mean over directions.", "The distance to the next band is the least at one k-point, among the states within 0.1 eV of the edge.", "Spin–orbit coupling on its heavy atoms can change the masses markedly.", "Coordinates of k are in the reciprocal axes of the conventional cell.", "The remaining notes are on the crystal's structure and ground state.", "With spin–orbit coupling a gap in r²SCAN is usually too narrow, so it needn't be nearer the real one than the gap without."], "caution": "Some of these results are doubtful; see the notes after them.", "values": {"electron_mass_mₑ": 9.4, "electron_masses_by_direction_mₑ": {"along c": 5.6, "along b": 12, "along a": 18}, "electron_density_of_states_mass_mₑ": 10, "effective_density_of_conduction_states_at_300_K_per_cm3": 8.5e+20, "conduction_bottom_at": "zone-boundary point k = (0, 1, 0.5)", "distance_to_the_next_conduction_band_eV": 0.0, "hole_mass_mₑ": 3.3, "hole_masses_by_direction_mₑ": {"along a": 2.0, "along b": 2.6, "along c": 32}, "hole_density_of_states_mass_mₑ": 6.3, "effective_density_of_valence_states_at_300_K_per_cm3": 4e+20, "valence_top_at": "near k = (0, 0, 0.4)", "distance_to_the_next_valence_band_eV": 0.0}, "structure": {"cell": {"a": 8.997, "b": 11.779, "c": 7.521}, "sites": [["Bi", "4a", 0.1235, 0, 0], ["V", "4a", 0.7429, 0, 0], ["V", "8c", 0.0279, 0.3239, 0.468], ["O", "4b", 0, 0.3719, 0.25], ["O", "8c", 0.0147, 0.186, 0.4767], ["O", "8c", 0.1265, 0.3884, 0.9262], ["O", "8c", 0.1513, 0.0259, 0.6783], ["O", "8c", 0.1939, 0.3729, 0.5366]], "relaxed_in": "r²SCAN", "starting_structure": "a calculated one from the Alexandria database"}, "ground_state": {"method": "r²SCAN", "program": "dft", "energy_above_hull_meV_per_atom": 44, "magnetic_order": "none"}, "notes_on_the_results": {"notes": ["Two bands meet at the conduction bottom.", "HSE06 puts the valence top near k = (0, 0.67, 0), so the holes' masses may differ from these.", "The remaining notes are on the crystal's structure and ground state.", "Without spin–orbit coupling, a wide gap in r²SCAN of an oxide of Bi is typically within about 10% of the measured edge of absorption."], "on_the_method": {"known_error": "We have no test on bands as narrow as its electrons' and holes', whose masses depend strongly on the functional, and whose real carriers often hop as small polarons."}}, "run_times": {"this_property": ["r²SCAN single point with band energies, 4 runs (26 atoms, 3×3×3 k-mesh): from 15 s (bands at 2 k-points) to 2.8 min (bands at 206 k-points) on 4 vCPUs, summing to 4.0 min.", "r²SCAN single point with band energies, 2 runs (26 atoms, 3×3×3 k-mesh, bands at 320 k-points): 5 s each on one H100 GPU.", "BoltzTraP2, band interpolation and Boltzmann transport (26 atoms, 10 bands, 207 irreducible k-points): 5 s on 4 vCPUs (AMD EPYC).", "Together these used 16 vCPU-minutes and 9 s of an H100."]}}